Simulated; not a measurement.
{"material": "β-Al₀.₇₅Ga₁.₂₅O₃/β-Ga₂O₃ on β-Ga₂O₃(001)", "family": "junctions of β-Ga₂O₃'s alloys", "design": {"substrate": "beta-Ga2O3", "face": "001", "first": "beta-Al0.75Ga1.25O3", "second": "beta-Ga2O3"}, "junction": "β-Al₀.₇₅Ga₁.₂₅O₃/β-Ga₂O₃ on β-Ga₂O₃(001)", "structure": "β-gallia", "substrate": "β-Ga₂O₃", "face": "(001)", "method": {"program": "dft", "version": "0.2.0 for most permittivities and relaxations of superlattices", "settings": "PAW at 520 eV. Each layer is relaxed in r²SCAN as a strained bulk crystal. Its band edges are those of a dielectric-dependent hybrid, which is PBE0 with its share of exact exchange set once to the inverse of the layer's electronic permittivity in r²SCAN. r²SCAN adds the shifts from a finer k-mesh and from spin–orbit coupling. The potentials at the atoms of an r²SCAN superlattice line up the two layers, whose middles are held while the interfaces relax, and the barriers are the mean of its two interfaces'."}, "check_against_measurements": {"summary": "The barrier for electrons was compared with 10 measured junctions of β-(Al,Ga)₂O₃ on β-Ga₂O₃ (Bhuiyan et al., 2020, 2021 and 2023; Wakabayashi et al., 2018), each a valence offset from photoemission plus measured gaps, with up to 52% Al, which was rounded to eighths. Its mean error was 0.07 eV in a value and 0.12 eV in a change between two junctions, but nine of the ten come from one laboratory and are uncertain by 0.15 to 0.2 eV, and four are on (100), which isn't offered here since its calculated value depends by up to 0.2 eV on where the alloy's cell is cut. The barrier for holes, on which the type of alignment rests, failed its check, and the face's effect, alloys with In or more Al, other substrates and the gaps are unchecked.", "properties": {"barrier for electrons": {"bar": "met", "least_change_taken_as_resolved": "0.2 eV"}}, "failed": {"barrier for holes": "an error in a change of 0.133 eV, against a bar of 0.06 and 0.125 for predicting no change"}}, "warnings": "An alloy is one small ordered cell, the interfaces are undoped, and the atoms don't vibrate. Whether a layer could be grown, or would relax its strain, separate or take another structure, is untested.", "definitions": "The barrier for electrons is the second layer's conduction edge less the first's, and that for holes is the first's valence edge less the second's. Of the four methods, the last is the result, and the only one that the check against measurements speaks of. The substrate only sets the lattice in the plane. Strain is positive under tension, against a lattice that in an alloy is interpolated linearly between calculated ones.", "barriers_from_the_first_layer_into_the_second_eV": {"r²SCAN": {"electrons": -0.577, "holes": 0.134}, "HSE06": {"electrons": -0.542, "holes": 0.119}, "dielectric-dependent hybrid": {"electrons": -0.633, "holes": -0.04}, "that hybrid with spin–orbit coupling": {"electrons": -0.633, "holes": -0.04}}, "calculated_alignment": "between straddling and staggered, as one barrier is under 0.1 eV", "layers": [{"material": "β-Al₀.₇₅Ga₁.₂₅O₃", "is_an_ordered_model_of_an_alloy": true, "strains_along_the_cell_vectors_in_the_plane_percent": [1.39, 1.6], "principal_strains_in_the_plane_percent": [1.39, 1.6], "strain_along_the_growth_percent": -0.91, "mean_bonds_A": {"Al–O": 1.951, "Ga–O": 2.001, "Ga–O in tetrahedra": 1.852}, "electronic_permittivity_r2scan": 3.47, "share_of_exact_exchange": 0.288, "orbitals_of_the_edges_r2scan": {"valence": {"O 2p": 0.985, "Ga 3d": 0.01}, "conduction": {"O 2s": 0.305, "O 2p": 0.051, "Al 3s": 0.136, "Ga 4s": 0.499, "Ga 4p": 0.007}}, "gap_eV": {"r²SCAN": 3.466, "HSE06": 4.593, "dielectric-dependent hybrid": 5.713, "that hybrid with spin–orbit coupling": 5.714}, "structure_before_relaxing_A": {"symbols": ["O", "O", "O", "O", "O", "O", "O", "O", "O", "O", "O", "O", "Al", "Al", "Al", "Ga", "Ga", "Ga", "Ga", "Ga"], "cell": [[12.254, 0.0, 0.0], [0.0, 3.039, 0.0], [-1.366191, 0.0, 5.520521]], "positions": [[1.871629, 0.0, 0.607257], [7.998629, 1.5195, 0.607257], [5.726873, 0.0, 1.418774], [11.853873, 1.5195, 1.418774], [9.537033, 0.0, 2.412468], [3.410033, 1.5195, 2.412468], [1.350777, 0.0, 3.108053], [7.477777, 1.5195, 3.108053], [5.160936, 0.0, 4.101747], [-0.966064, 1.5195, 4.101747], [9.01618, 0.0, 4.913264], [2.88918, 1.5195, 4.913264], [7.658656, 0.0, 1.733444], [1.531656, 1.5195, 1.733444], [3.229153, 0.0, 3.787077], [9.356153, 1.5195, 3.787077], [10.871071, 0.0, 1.131707], [4.744071, 1.5195, 1.131707], [0.016738, 0.0, 4.388814], [6.143738, 1.5195, 4.388814]]}, "structure_after_relaxing_A": {"symbols": ["O", "O", "O", "O", "O", "O", "O", "O", "O", "O", "O", "O", "Al", "Al", "Al", "Ga", "Ga", "Ga", "Ga", "Ga"], "cell": [[12.254, 0.0, 0.0], [0.0, 3.039, 0.0], [-1.423292, 0.0, 5.519195]], "positions": [[1.825313, -0.0, 0.659228], [7.900598, 1.5195, 0.622212], [5.755457, 0.0, 1.426624], [11.926111, 1.5195, 1.457805], [9.458773, -0.0, 2.363012], [3.350921, 1.5195, 2.402538], [1.378149, 0.0, 3.118482], [7.427922, 1.5195, 3.07997], [5.038963, -0.0, 4.065921], [-1.004961, 1.5195, 4.092087], [8.993868, 0.0, 4.934544], [2.890735, 1.5195, 4.872104], [7.610368, -0.0, 1.720552], [1.530767, 1.5195, 1.757327], [3.196679, 0.0, 3.770167], [9.319588, 1.5195, 3.781582], [10.911313, 0.0, 1.178466], [4.745164, 1.5195, 1.137482], [-0.000288, 0.0, 4.392898], [6.051638, 1.5195, 4.358943]]}}, {"material": "β-Ga₂O₃", "is_an_ordered_model_of_an_alloy": false, "strains_along_the_cell_vectors_in_the_plane_percent": [0.0, 0.0], "principal_strains_in_the_plane_percent": [0.0, 0.0], "strain_along_the_growth_percent": -0.01, "mean_bonds_A": {"Ga–O": 1.998, "Ga–O in tetrahedra": 1.844}, "electronic_permittivity_r2scan": 3.77, "share_of_exact_exchange": 0.265, "orbitals_of_the_edges_r2scan": {"valence": {"O 2p": 0.986, "Ga 4p": 0.005, "Ga 3d": 0.007}, "conduction": {"O 2s": 0.318, "O 2p": 0.009, "Ga 4s": 0.66, "Ga 4p": 0.012}}, "gap_eV": {"r²SCAN": 3.023, "HSE06": 4.17, "dielectric-dependent hybrid": 5.04, "that hybrid with spin–orbit coupling": 5.041}, "structure_before_relaxing_A": {"symbols": ["O", "O", "O", "O", "O", "O", "O", "O", "O", "O", "O", "O", "Ga", "Ga", "Ga", "Ga", "Ga", "Ga", "Ga", "Ga"], "cell": [[12.254, 0.0, 0.0], [0.0, 3.039, 0.0], [-1.386625, 0.0, 5.641077]], "positions": [[1.869381, 0.0, 0.620518], [7.996381, 1.5195, 0.620518], [5.721621, 0.0, 1.449757], [11.848621, 1.5195, 1.449757], [9.528103, 0.0, 2.465151], [3.401103, 1.5195, 2.465151], [1.339272, 0.0, 3.175926], [7.466272, 1.5195, 3.175926], [5.145753, 0.0, 4.19132], [-0.981247, 1.5195, 4.19132], [8.997993, 0.0, 5.020559], [2.870993, 1.5195, 5.020559], [7.65224, 0.0, 1.771298], [1.52524, 1.5195, 1.771298], [3.215135, 0.0, 3.869779], [9.342135, 1.5195, 3.869779], [10.866882, 0.0, 1.156421], [4.739882, 1.5195, 1.156421], [0.000493, 0.0, 4.484656], [6.127493, 1.5195, 4.484656]]}, "structure_after_relaxing_A": {"symbols": ["O", "O", "O", "O", "O", "O", "O", "O", "O", "O", "O", "O", "Ga", "Ga", "Ga", "Ga", "Ga", "Ga", "Ga", "Ga"], "cell": [[12.254, 0.0, 0.0], [0.0, 3.039, 0.0], [-1.386338, 0.0, 5.640738]], "positions": [[1.861229, -0.0, 0.615715], [7.988229, 1.5195, 0.615715], [5.726313, -0.0, 1.445238], [11.853313, 1.5195, 1.445238], [9.524832, -0.0, 2.462098], [3.397832, 1.5195, 2.462098], [1.34283, -0.0, 3.178639], [7.46983, 1.5195, 3.178639], [5.141349, -0.0, 4.1955], [-0.985651, 1.5195, 4.1955], [9.006433, -0.0, 5.025023], [2.879433, 1.5195, 5.025023], [7.636168, -0.0, 1.773907], [1.509168, 1.5195, 1.773907], [3.231494, -0.0, 3.866831], [9.358494, 1.5195, 3.866831], [10.86025, -0.0, 1.157464], [4.73325, 1.5195, 1.157464], [0.007411, -0.0, 4.483274], [6.134411, 1.5195, 4.483274]]}}], "superlattice": {"thicknesses_A": {"β-Al₀.₇₅Ga₁.₂₅O₃": 13.8, "β-Ga₂O₃": 14.1}, "atoms_held": [1, 4, 7, 10, 13, 16, 19, 21, 23, 25, 26, 28, 31, 34, 37, 39, 41, 44, 46, 48, 51, 53, 54, 56, 58, 60, 63, 66, 69, 72, 75, 78, 80, 82, 85, 88, 91, 93, 95, 98], "structure_before_relaxing_A": {"symbols": ["O", "O", "O", "O", "O", "O", "O", "O", "O", "O", "O", "O", "O", "O", "O", "O", "O", "O", "O", "O", "O", "O", "O", "O", "O", "O", "O", "O", "O", "O", "Al", "Al", "Al", "Al", "Al", "Al", "Al", "Al", "Ga", "Ga", "Ga", "Ga", "Ga", "Ga", "Ga", "Ga", "Ga", "Ga", "Ga", "Ga", "O", "O", "O", "O", "O", "O", "O", "O", "O", "O", "O", "O", "O", "O", "O", "O", "O", "O", "O", "O", "O", "O", "O", "O", "O", "O", "O", "O", "O", "O", "Ga", "Ga", "Ga", "Ga", "Ga", "Ga", "Ga", "Ga", "Ga", "Ga", "Ga", "Ga", "Ga", "Ga", "Ga", "Ga", "Ga", "Ga", "Ga", "Ga"], "cell": [[12.254, 0.0, 0.0], [0.0, 3.039, 0.0], [5.229925, 0.0, 27.899832]], "positions": [[1.825313, 0.0, 0.659228], [12.656021, 0.0, 6.178423], [11.232729, 0.0, 11.697618], [7.900598, 1.5195, 0.622212], [6.477306, 1.5195, 6.141407], [5.054014, 1.5195, 11.660602], [5.755457, 0.0, 1.426624], [4.332165, 0.0, 6.945819], [2.908873, 0.0, 12.465014], [11.926111, 1.5195, 1.457805], [10.502819, 1.5195, 6.977], [9.079527, 1.5195, 12.496195], [9.458773, 0.0, 2.363012], [8.035481, 0.0, 7.882207], [6.612189, 0.0, 13.401402], [3.350921, 1.5195, 2.402538], [1.927629, 1.5195, 7.921733], [12.758337, 1.5195, 13.440928], [1.378149, 0.0, 3.118482], [12.208857, 0.0, 8.637677], [7.427922, 1.5195, 3.07997], [6.00463, 1.5195, 8.599165], [5.038963, 0.0, 4.065921], [3.615671, 0.0, 9.585116], [11.249039, 1.5195, 4.092087], [9.825747, 1.5195, 9.611282], [8.993868, 0.0, 4.934544], [7.570576, 0.0, 10.453739], [2.890735, 1.5195, 4.872104], [13.721443, 1.5195, 10.391299], [7.610368, 0.0, 1.720552], [6.187076, 0.0, 7.239747], [4.763784, 0.0, 12.758942], [1.530767, 1.5195, 1.757327], [12.361475, 1.5195, 7.276522], [10.938183, 1.5195, 12.795717], [3.196679, 0.0, 3.770167], [1.773387, 0.0, 9.289362], [9.319588, 1.5195, 3.781582], [7.896296, 1.5195, 9.300777], [10.911313, 0.0, 1.178466], [9.488021, 0.0, 6.697661], [8.064729, 0.0, 12.216856], [4.745164, 1.5195, 1.137482], [3.321872, 1.5195, 6.656677], [14.15258, 1.5195, 12.175872], [12.253712, 0.0, 4.392898], [10.83042, 0.0, 9.912093], [6.051638, 1.5195, 4.358943], [4.628346, 1.5195, 9.878138], [9.86383, 0.0, 17.234072], [8.477492, 0.0, 22.87481], [3.73683, 1.5195, 17.234072], [14.604492, 1.5195, 22.87481], [13.728914, 0.0, 18.063595], [12.342576, 0.0, 23.704333], [7.601914, 1.5195, 18.063595], [6.215576, 1.5195, 23.704333], [5.273433, 0.0, 19.080455], [16.141095, 0.0, 24.721193], [11.400433, 1.5195, 19.080455], [10.014095, 1.5195, 24.721193], [10.731769, 0.0, 14.156258], [9.345431, 0.0, 19.796996], [7.959093, 0.0, 25.437734], [4.604769, 1.5195, 14.156258], [15.472431, 1.5195, 19.796996], [14.086093, 1.5195, 25.437734], [14.530288, 0.0, 15.173119], [13.14395, 0.0, 20.813857], [11.757612, 0.0, 26.454595], [8.403288, 1.5195, 15.173119], [7.01695, 1.5195, 20.813857], [5.630612, 1.5195, 26.454595], [6.141372, 0.0, 16.002642], [4.755034, 0.0, 21.64338], [15.622696, 0.0, 27.284118], [12.268372, 1.5195, 16.002642], [10.882034, 1.5195, 21.64338], [9.495696, 1.5195, 27.284118], [15.638769, 0.0, 18.392264], [14.252431, 0.0, 24.033002], [9.511769, 1.5195, 18.392264], [8.125431, 1.5195, 24.033002], [12.620433, 0.0, 14.84445], [11.234095, 0.0, 20.485188], [9.847757, 0.0, 26.125926], [6.493433, 1.5195, 14.84445], [5.107095, 1.5195, 20.485188], [15.974757, 1.5195, 26.125926], [6.608851, 0.0, 17.775821], [5.222513, 0.0, 23.416559], [12.735851, 1.5195, 17.775821], [11.349513, 1.5195, 23.416559], [9.39635, 0.0, 15.460893], [8.010012, 0.0, 21.101631], [6.623674, 0.0, 26.742369], [3.26935, 1.5195, 15.460893], [14.137012, 1.5195, 21.101631], [12.750674, 1.5195, 26.742369]]}, "structure_after_relaxing_A": {"symbols": ["O", "O", "O", "O", "O", "O", "O", "O", "O", "O", "O", "O", "O", "O", "O", "O", "O", "O", "O", "O", "O", "O", "O", "O", "O", "O", "O", "O", "O", "O", "Al", "Al", "Al", "Al", "Al", "Al", "Al", "Al", "Ga", "Ga", "Ga", "Ga", "Ga", "Ga", "Ga", "Ga", "Ga", "Ga", "Ga", "Ga", "O", "O", "O", "O", "O", "O", "O", "O", "O", "O", "O", "O", "O", "O", "O", "O", "O", "O", "O", "O", "O", "O", "O", "O", "O", "O", "O", "O", "O", "O", "Ga", "Ga", "Ga", "Ga", "Ga", "Ga", "Ga", "Ga", "Ga", "Ga", "Ga", "Ga", "Ga", "Ga", "Ga", "Ga", "Ga", "Ga", "Ga", "Ga"], "cell": [[12.254, 0.0, 0.0], [0.0, 3.039, 0.0], [5.229925, 0.0, 27.899832]], "positions": [[1.808278, 0.0, 0.646873], [12.656021, 0.0, 6.178423], [11.221725, -0.0, 11.698604], [7.918755, 1.5195, 0.632419], [6.477306, 1.5195, 6.141407], [5.055856, 1.5195, 11.667874], [5.764652, 0.0, 1.421138], [4.332165, 0.0, 6.945819], [2.915384, -0.0, 12.48726], [11.914873, 1.5195, 1.446827], [10.502819, 1.5195, 6.977], [9.06409, 1.5195, 12.500079], [9.463236, 0.0, 2.363733], [8.035481, 0.0, 7.882207], [6.618696, -0.0, 13.420136], [3.346333, 1.5195, 2.401946], [1.927629, 1.5195, 7.921733], [12.757316, 1.5195, 13.424687], [1.3744, 0.0, 3.113353], [12.208857, 0.0, 8.637677], [7.429169, 1.5195, 3.082462], [6.00463, 1.5195, 8.599165], [5.037852, 0.0, 4.060958], [3.615671, 0.0, 9.585116], [11.25051, 1.5195, 4.094362], [9.825747, 1.5195, 9.611282], [8.993868, 0.0, 4.934544], [7.565731, -0.0, 10.453955], [2.890735, 1.5195, 4.872104], [13.727879, 1.5195, 10.394946], [7.619799, -0.0, 1.725767], [6.187076, 0.0, 7.239747], [4.773798, -0.0, 12.772563], [1.52147, 1.5195, 1.744525], [12.361475, 1.5195, 7.276522], [10.920841, 1.5195, 12.796774], [3.191194, -0.0, 3.767675], [1.773387, 0.0, 9.289362], [9.324752, 1.5195, 3.780451], [7.896296, 1.5195, 9.300777], [10.901714, 0.0, 1.155424], [9.488021, 0.0, 6.697661], [8.055819, -0.0, 12.219068], [4.750258, 1.5195, 1.153385], [3.321872, 1.5195, 6.656677], [14.165643, 1.5195, 12.178201], [12.253712, 0.0, 4.392898], [10.829444, -0.0, 9.912275], [6.051638, 1.5195, 4.358943], [4.630344, 1.5195, 9.881936], [9.862475, 0.0, 17.230721], [8.477492, 0.0, 22.87481], [3.737928, 1.5195, 17.230189], [14.604492, 1.5195, 22.87481], [13.728914, 0.0, 18.063595], [12.344515, 0.0, 23.699107], [7.601914, 1.5195, 18.063595], [6.215925, 1.5195, 23.69999], [5.273433, 0.0, 19.080455], [16.142157, 0.0, 24.720941], [11.400433, 1.5195, 19.080455], [10.012132, 1.5195, 24.717876], [10.735075, 0.0, 14.144184], [9.345431, 0.0, 19.796996], [7.959411, -0.0, 25.442752], [4.602771, 1.5195, 14.130122], [15.472431, 1.5195, 19.796996], [14.09041, 1.5195, 25.445221], [14.52877, -0.0, 15.17849], [13.14395, 0.0, 20.813857], [11.757593, 0.0, 26.436106], [8.393971, 1.5195, 15.174759], [7.01695, 1.5195, 20.813857], [5.639504, 1.5195, 26.449969], [6.13286, -0.0, 16.001629], [4.755034, 0.0, 21.64338], [15.641309, 0.0, 27.28931], [12.267106, 1.5195, 16.002553], [10.882034, 1.5195, 21.64338], [9.49466, 1.5195, 27.284022], [15.638769, 0.0, 18.392264], [14.252595, -0.0, 24.036154], [9.511769, 1.5195, 18.392264], [8.12371, 1.5195, 24.035337], [12.620068, -0.0, 14.847918], [11.234095, 0.0, 20.485188], [9.849179, 0.0, 26.122412], [6.478533, 1.5195, 14.844911], [5.107095, 1.5195, 20.485188], [15.983734, 1.5195, 26.125128], [6.608161, -0.0, 17.776458], [5.222513, 0.0, 23.416559], [12.736685, 1.5195, 17.77731], [11.349513, 1.5195, 23.416559], [9.400556, 0.0, 15.456698], [8.010012, 0.0, 21.101631], [6.630041, -0.0, 26.757916], [3.278183, 1.5195, 15.453513], [14.137012, 1.5195, 21.101631], [12.746871, 1.5195, 26.746172]]}}, "run_times": ["r²SCAN relaxation of a strained layer in the DFT code (20 atoms): 44 s on 16 vCPUs (AMD EPYC).", "r²SCAN bands and permittivity of a strained layer in the DFT code (20 atoms): 68 s on 16 vCPUs (AMD EPYC).", "r²SCAN, HSE06, dielectric-dependent hybrid and spin–orbit levels of a strained layer in the DFT code (20 atoms): 65 s on 16 vCPUs (AMD EPYC).", "r²SCAN relaxation of a strained layer in the DFT code (20 atoms): 25 s on 16 vCPUs (AMD EPYC).", "r²SCAN bands and permittivity of a strained layer in the DFT code (20 atoms): 334 s on 16 vCPUs (AMD EPYC).", "r²SCAN, HSE06, dielectric-dependent hybrid and spin–orbit levels of a strained layer in the DFT code (20 atoms): 135 s on 16 vCPUs (Intel Xeon).", "r²SCAN relaxation of the superlattice (100 atoms): 67 s on 16 vCPUs (AMD EPYC)."]}